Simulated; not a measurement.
{"formula": "Ba2PdF6", "space_group": "Cmce", "property": "core-level shift in X-ray photoemission", "of": {"line": "F 1s", "reference": "LiF, in space group 225"}, "method": {"name": "r²SCAN without spin–orbit coupling, with a core electron taken out of one atom in a supercell of 72 atoms, and the valence electrons relaxed (ΔSCF). Our own script subtracts the reference crystal's result", "program": "VASP 6.6.1, with our DFT code and pydefect 0.10.1 for a charged supercell's images", "known_error": "We have set no line of F against a measurement. Counted from the valence band's top, O's line in four ionic oxides came out 1.1 to 1.4 eV too high in our tests, and any such error in the reference's line makes this shift too low, unless this crystal shares it."}, "notes": ["The hole leaves the supercell charged. The screening part includes a correction of +0.62 eV for its periodic images, with the electrons' permittivity of 2.4 to 2.5 that our DFT code gives in r²SCAN.", "Counted from the valence band's top, as the known error's measurements of such crystals are too, a shift tells as much of that top as of the atom's charge. Counted from the Fermi level, as most spectra are, the line would lie higher by up to that top's real distance from the conduction band. The top is r²SCAN's, whose error differs between kinds of state, so a small shift between two crystals with unlike tops may be the functional's.", "The reference is counted from its valence band's top, so the shift is higher than it would be from its Fermi level, by up to its gap. The reference's hole is corrected for its periodic images, and that is subtracted with it.", "The sites of F are numbered as the structure lists them, and a value without a site is the mean over its atoms.", "A positive shift is a higher binding energy than the reference's. The initial-state part is from the level's depth in the ground state, and the screening part is positive where the hole is screened less well than in the reference. Satellites, vibrations and surfaces are left out.", "The level's depth is from the crystal's own cell, and the screening part from two runs of the supercell with the same settings, with the hole and without. There the hole's atom is a species of its own, and the others may have softer PAW files.", "The reference was calculated at its measured structure.", "The remaining notes are on the crystal's structure and ground state.", "In our tests on compounds of Rh, Ir, Pd, Pt or Au with oxygen or a halogen, the gap in r²SCAN was typically 30 to 50% narrower than HSE06's, which may itself be too wide."], "structure": {"cell": {"a": 17.09, "b": 6.199, "c": 6.193}, "sites": [["Ba", "8d", 0.3396, 0, 0], ["Pd", "4a", 0, 0, 0], ["F", "8e", 0.25, 0.244, 0.25], ["F", "16g", 0.0825, 0.1581, 0.8416]], "relaxed_in": "r²SCAN", "starting_structure": "a measured one from the Crystallography Open Database"}, "values": {"binding_energy_shift_eV": 1.64, "initial_state_part_eV": 2.86, "screening_part_eV": -1.22, "binding_energy_shift_by_site_eV": {"F1": 1.29, "F2": 1.81}, "initial_state_part_by_site_eV": {"F1": 2.27, "F2": 3.15}, "screening_part_by_site_eV": {"F1": -0.98, "F2": -1.35}, "counted_from": "the valence band's top", "reference_counted_from": "the valence band's top"}, "ground_state": {"method": "r²SCAN", "program": "our DFT code", "energy_above_hull_meV_per_atom": 0, "magnetic_order": "none"}, "notes_on_the_results": {"notes": ["Only the shift is given, since we have no measured line of the reference to set a scale.", "In r²SCAN, whose gaps are usually too narrow, the hole at F2 pulls an empty level down to the valence band, and 0.1 electrons fall into it. That makes the energy less sure than usual. If a real hole does so too, its line has satellites, and this is the energy of its best screened part."]}, "run_times": {"this_property": ["Our DFT code, r²SCAN DFPT permittivity and Born charges with their ground state (18 atoms, 75 k-points, further k-points of its own for the field's response): 9 s on 16 vCPUs (AMD EPYC).", "Our DFT code, r²SCAN DFPT permittivity and Born charges with their ground state (2 atoms, 8×8×8 k-mesh, further k-points of its own for the field's response): 19 s on 4 vCPUs (Intel Xeon).", "pydefect, image-charge correction, 2 runs: 2 s each on 4 vCPUs (AMD EPYC).", "Its runs, timed or not, include those on its reference."]}}